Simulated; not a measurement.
{"formula": "Na2InUCl8", "space_group": "P2/m", "property": "magnetic ground state among collinear orders", "method": {"name": "r²SCAN+U (U = 1 eV on uranium)", "program": "dft", "known_error": "On oxides and halides of Ce and uranium we have tested it on only two measured magnets, which are too few to give its error."}, "notes": ["The moments are spins alone, and a site's is that within a sphere whose radius is about 0.4 of its atom's shortest bond.", "The values with spin–orbit coupling rest on a further run, with no atom moved and the spins started along c. All the others leave it out. A small change in an actinide's spin doesn't show that the coupling matters little.", "The moments on uranium are the spins alone, without the orbital moment, which opposes the spin and is usually as large or larger. The real moments on uranium, and their order, may be quite different, or they may vanish.", "In our tests on UO₂, CeO₂ and CeF₃, the gap in r²SCAN+U was about 1 to 3 eV too narrow (against the measured gaps in Chen and Kaltsoyannis, J. Phys. Chem. C 126, 11426, 2022; Lukens et al., Chemical Science, 2023; and Itoh et al., Journal of Luminescence, 2009).", "With spin–orbit coupling a gap in r²SCAN+U is usually too narrow, so it needn't be nearer the real one than the gap without."], "caution": "Some of these results are doubtful; see the notes after them.", "values": {"magnetic_order": "ferromagnetic", "kind_of_order_is_decided_in_this_method": false, "net_moment_μB_per_formula_unit": 3.0, "magnetisation_T": 0.11, "site_moments_μB": {"U": 2.69}, "with_spin_orbit": {"sizes_of_spin_moments_μB": {"U": 2.58}, "net_spin_moment_μB_per_formula_unit": 2.9}, "without_it_on_the_same_k_points": {"sizes_of_spin_moments_μB": {"U": 2.69}, "net_spin_moment_μB_per_formula_unit": 3.0}, "list_of_orders": [{"order": "spins opposed in all of the U–U pairs at 6.27 Å, none at 6.45 Å and none at 8.21 Å", "energy_meV_per_magnetic_atom": 0.0}, {"order": "parallel spins", "energy_meV_per_magnetic_atom": 0}, {"order": "spins opposed in all of the U–U pairs at 6.27 Å, half at 6.45 Å and none at 8.21 Å", "energy_meV_per_magnetic_atom": 0.0}, {"order": "spins opposed in all of the U–U pairs at 6.27 Å, all at 6.45 Å and none at 8.21 Å", "energy_meV_per_magnetic_atom": 0.1}]}, "structure": {"cell": {"a": 6.271, "b": 8.212, "c": 6.45, "beta": 92.72}, "sites": [["Na", "2i", 0, 0.2412, 0], ["In", "1g", 0.5, 0, 0.5], ["U", "1h", 0.5, 0.5, 0.5], ["Cl", "2m", 0.2563, 0, 0.1883], ["Cl", "2n", 0.2305, 0.5, 0.1595], ["Cl", "4o", 0.2769, 0.2312, 0.6571]], "relaxed_in": "r²SCAN+U (U = 1 eV on uranium)", "starting_structure": "a calculated one from the Alexandria database"}, "ground_state": {"method": "r²SCAN+U", "program": "dft", "energy_above_hull_meV_per_atom": 53}, "notes_on_the_results": {"notes": ["By their coarse meshes of k-points, the list's energies can be several meV off.", "The lowest orders that were compared lie within 1 meV per magnetic atom of each other, so in this method the crystal would order only below about 10 K, if at all, unless other pairs of spins couple more strongly.", "The crystal's relaxation moved far from the starting structure.", "The magnetic order is undecided, since the lowest states are too close to rank with confidence. One of them has opposed spins and no net moment, and the values are for another.", "This is the lowest state found from ten collinear starts. The list's distances and energies, per U, are from rougher runs with fewer k-points, on the structure relaxed from parallel spins. With the full k-points, and relaxed only where that promised a gain, the best other state lies within 0.1 meV per U of it. The gap depends on the order: in r²SCAN+U and on the same k-points, another state, with opposed spins and no net moment, has a gap that is 0.05 eV wider. The list leaves out further states, from +0.1 up.", "The electrons with a U may settle in several states, and this is the lowest that a search found in this cell."]}}